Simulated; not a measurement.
{"material": "amorphous Zn₅₀Ga₂₃Zr₁₆Al₁₁ oxide", "family": "amorphous oxide semiconductors", "design": {"base": "Zn", "second": "Al", "second_percent": 11, "third": "Ga", "third_percent": 23, "fourth": "Zr", "fourth_percent": 16}, "nominal_atomic_percent": {"Al": 4.72, "Ga": 9.87, "O": 57.08, "Zn": 21.46, "Zr": 6.87}, "method": "One cell of this glass, which learned potentials quenched from the melt and DFT then relaxed. One cell's values scatter about the glass's. Springs kept the hot anions from pairing. So fast a quench leaves more disorder than a real glass has, and the composition may really crystallise or unmix. VASP then calculated the cells in r²SCAN+rVV10 at one k-point, without spin. A cell counts as relaxed if no force is over 0.15 eV/Å. A learned potential proposes how the ions follow a strain or a field, and directions in which it slides are pinned. That can leave one cell's modulus a fifth too high. The moduli are Voigt's averages, an upper bound. Neighbours are counted within 1.32 times the cation's usual distance to its three nearest anions, and their means are over the cations. The mean bond length averages each kind of bond's median. The formation energy is from the elements' crystals and molecules, whose runs had their own cutoff and k-meshes, with no correction. The electrons' responses are plain r²SCAN's. The spectrum is of independent electrons on a finer mesh, with the empty bands raised by HSE06's shift. Tauc's line is fitted where α is 30,000 to 200,000 per cm, and no gap is given where it ends well below the cells' lowest transitions. The index is at 633 nm, from ε∞ in a finite field, with that spectrum's dispersion.", "check_against_measurements": {"summary": "Against measurements on dense films and bulk glasses of oxides and oxynitrides, this method's mean error, and its root-mean-square error in a change, were: density 1% low and 5% (45 cases); Young's modulus 18% low and 21% (29 cases); index 1% high and 3% (34 cases); dielectric constant κ 3% low and 37% (76 cases); Tauc gap 13% low and 23% (31 cases, and 1 with no value). Over amorphous materials of all sorts, they were 1% high and 2% for 50 bond lengths, and 1% high and 13% for 53 coordination numbers. No formation energy or thermal conductivity was compared.", "properties": {"density": {"bar": "met", "least_change_taken_as_resolved": "12%"}, "Young's modulus": {"bar": "missed, with an error in a change of 21% (23% among films), against a bar of 11% and 64% for predicting no change", "least_change_taken_as_resolved": "26%"}, "refractive index": {"bar": "missed, with an error in a change of 4.1% among films, against a bar of 3.5% and 19% for predicting no change", "least_change_taken_as_resolved": "7%"}, "dielectric constant κ": {"bar": "missed, with an error in a change of 37% (45% among films), against a bar of 15% and 90% for predicting no change", "least_change_taken_as_resolved": "57%"}, "mean bond length": {"bar": "missed, with an error in a change of 2.7% among films, against a bar of 2% and 22% for predicting no change", "least_change_taken_as_resolved": "4%"}, "mean coordination number": {"bar": "missed, with an error in a change of 13% (15% among films), against a bar of 10% and 69% for predicting no change", "least_change_taken_as_resolved": "17%"}}}, "atoms_in_the_cell": {"Al": 4, "Ga": 10, "O": 56, "Zn": 21, "Zr": 7}, "density_g_per_cm3": 5.218, "youngs_modulus_gpa": 98.633, "mean_coordination": 4.619, "mean_bond_length_angstrom": 1.982, "formation_energy_ev_per_atom": -2.286, "static_dielectric_constant": 15.585, "refractive_index": 1.965, "bulk_modulus_gpa": 105.61, "shear_modulus_gpa": 36.685, "electronic_dielectric_constant": 3.742, "hse06_gap_between_levels_at_gamma_ev": 3.797, "failures": [], "structure_from_the_learned_potential": {"cubic_cell_side_angstrom": 10.598, "positions_angstrom": {"Al": [[4.822, 3.382, 4.804], [1.137, 6.995, 3.699], [4.761, 5.792, 1.366], [10.521, 0.867, 2.979]], "Ga": [[0.546, 9.166, 0.871], [6.005, 0.739, 4.811], [6.297, 3.487, 10.069], [2.077, 3.762, 9.972], [7.105, 5.756, 4.866], [7.512, 0.775, 8.931], [9.694, 5.788, 7.097], [4.882, 2.642, 2.035], [7.447, 5.671, 8.622], [8.217, 2.07, 1.154]], "O": [[1.161, 7.897, 2.152], [9.478, 2.207, 2.477], [1.876, 5.609, 9.852], [8.061, 5.177, 6.355], [6.464, 2.578, 5.194], [3.599, 3.243, 6.117], [5.972, 6.53, 2.423], [1.633, 0.975, 2.898], [5.191, 4.13, 0.786], [9.265, 2.825, 5.242], [0.481, 5.251, 6.073], [2.173, 8.389, 7.655], [6.87, 7.219, 7.898], [7.457, 9.571, 8.57], [3.29, 0.342, 8.247], [8.12, 4.905, 3.511], [2.313, 3.306, 1.124], [4.653, 8.564, 8.53], [9.867, 10.014, 2.182], [2.716, 10.536, 5.572], [4.996, 8.156, 5.622], [6.095, 1.718, 9.587], [0.419, 3.042, 9.614], [10.395, 7.798, 4.529], [4.566, 1.505, 3.926], [6.782, 10.059, 3.686], [0.869, 5.262, 3.385], [4.189, 9.276, 2.736], [3.444, 3.081, 8.977], [5.414, 5.102, 5.264], [4.219, 3.901, 3.216], [2.164, 8.424, 10.444], [8.659, 0.846, 10.449], [4.646, 6.841, 10.465], [3.115, 6.151, 1.89], [8.456, 9.821, 5.986], [10.565, 10.57, 8.074], [2.391, 7.253, 4.902], [3.479, 5.893, 7.471], [6.513, 9.465, 0.594], [10.144, 0.224, 4.558], [5.659, 10.513, 6.447], [1.148, 0.218, 0.107], [0.969, 2.217, 6.625], [8.406, 7.891, 2.365], [6.695, 1.995, 2.24], [9.147, 5.068, 8.662], [7.945, 3.699, 0.318], [7.275, 6.437, 10.388], [9.901, 5.626, 1.051], [7.432, 7.593, 4.882], [9.767, 8.597, 10.393], [9.952, 7.564, 7.291], [4.253, 1.191, 1.031], [6.258, 4.273, 8.401], [8.36, 1.744, 7.62]], "Zn": [[8.416, 9.424, 0.904], [0.981, 7.675, 6.251], [4.397, 4.231, 7.735], [5.693, 8.178, 3.583], [10.13, 4.382, 4.436], [9.525, 8.919, 8.531], [3.134, 8.143, 1.634], [1.112, 6.244, 0.945], [1.779, 3.977, 6.398], [3.981, 6.421, 5.612], [5.592, 10.507, 1.937], [10.447, 1.252, 9.611], [2.753, 1.525, 6.775], [9.779, 4.295, 10.283], [3.122, 0.111, 3.712], [7.94, 2.856, 3.74], [2.422, 4.419, 2.666], [4.188, 1.351, 9.608], [2.255, 1.401, 1.164], [7.723, 3.276, 6.64], [1.741, 9.933, 8.967]], "Zr": [[6.179, 8.12, 9.755], [9.935, 1.099, 6.365], [8.955, 9.057, 4.062], [8.074, 6.107, 1.705], [3.084, 7.09, 9.073], [3.783, 9.411, 6.751], [6.876, 8.773, 6.571]]}}, "structure_relaxed_by_dft": {"cubic_cell_side_angstrom": 10.572, "positions_angstrom": {"Al": [[4.823, 3.32, 4.795], [1.148, 7.01, 3.708], [4.745, 5.769, 1.336], [10.504, 0.884, 2.986]], "Ga": [[0.534, 9.14, 0.882], [6.015, 0.714, 4.801], [6.296, 3.461, 10.031], [2.122, 3.737, 9.984], [7.073, 5.744, 4.861], [7.509, 0.757, 8.89], [9.661, 5.804, 7.066], [4.851, 2.64, 1.996], [7.458, 5.659, 8.598], [8.206, 2.069, 1.152]], "O": [[1.177, 7.901, 2.161], [9.471, 2.221, 2.472], [1.842, 5.574, 9.846], [8.032, 5.168, 6.352], [6.472, 2.55, 5.191], [3.634, 3.19, 6.112], [5.945, 6.515, 2.4], [1.64, 0.986, 2.894], [5.195, 4.124, 0.764], [9.257, 2.85, 5.227], [0.501, 5.307, 6.062], [2.109, 8.327, 7.631], [6.807, 7.177, 7.868], [7.427, 9.524, 8.54], [3.277, 0.308, 8.192], [8.089, 4.904, 3.497], [2.426, 3.293, 1.165], [4.597, 8.479, 8.444], [9.833, 10.01, 2.188], [2.615, 10.498, 5.566], [4.975, 8.09, 5.585], [6.084, 1.696, 9.536], [0.451, 3.011, 9.682], [10.363, 7.801, 4.509], [4.557, 1.491, 3.928], [6.778, 10.031, 3.634], [0.891, 5.275, 3.381], [4.172, 9.257, 2.737], [3.477, 3.073, 8.96], [5.392, 5.058, 5.284], [4.251, 3.898, 3.22], [2.179, 8.372, 10.397], [8.635, 0.82, 10.43], [4.614, 6.763, 10.383], [3.111, 6.134, 1.879], [8.357, 9.869, 5.931], [10.554, 10.559, 8.043], [2.402, 7.301, 4.902], [3.27, 5.71, 7.392], [6.465, 9.412, 0.574], [10.137, 0.248, 4.564], [5.587, 10.45, 6.417], [1.157, 0.199, 0.108], [0.988, 2.358, 6.668], [8.368, 7.896, 2.359], [6.676, 2.008, 2.229], [9.171, 5.072, 8.65], [7.946, 3.696, 0.3], [7.254, 6.426, 10.361], [9.881, 5.626, 1.083], [7.415, 7.578, 4.869], [9.736, 8.57, 10.373], [9.793, 7.605, 7.221], [4.254, 1.159, 1.001], [6.282, 4.241, 8.356], [8.383, 1.761, 7.621]], "Zn": [[8.369, 9.409, 0.901], [0.9, 7.708, 6.223], [4.466, 4.181, 7.674], [5.669, 8.145, 3.567], [10.151, 4.39, 4.463], [9.49, 8.921, 8.523], [3.138, 8.132, 1.621], [1.131, 6.196, 1.005], [1.89, 4.149, 6.605], [3.945, 6.359, 5.571], [5.581, 10.476, 1.922], [10.421, 1.241, 9.591], [2.727, 1.537, 6.744], [9.793, 4.307, 10.276], [3.109, 0.098, 3.722], [7.928, 2.873, 3.727], [2.445, 4.4, 2.731], [4.185, 1.307, 9.547], [2.261, 1.385, 1.152], [7.695, 3.27, 6.642], [1.744, 9.897, 8.942]], "Zr": [[6.124, 8.077, 9.706], [9.973, 1.178, 6.356], [8.918, 9.074, 4.048], [8.05, 6.104, 1.708], [3.028, 7.034, 9.024], [3.724, 9.338, 6.678], [6.849, 8.742, 6.546]]}}, "run_times": ["melt and quench on the learned potential PET-MAD-S 1.6 (with VASP's single points, to correct its pressure), 6 runs (98 to 102 atoms): 2,229 to 4,253 s each on 16 vCPUs (AMD EPYC, Intel Xeon).", "r²SCAN+rVV10 relaxation in VASP, 6 runs (98 to 102 atoms): 462 to 1,704 s each on 16 vCPUs (AMD EPYC, Intel Xeon).", "r²SCAN response to a field in VASP, 4 runs (98 to 102 atoms): 1,896 to 3,205 s each on 16 vCPUs (AMD EPYC).", "r²SCAN+rVV10 force constants in VASP, 4 runs (98 to 102 atoms): 1,311 to 3,111 s each on 16 vCPUs (AMD EPYC).", "r²SCAN+rVV10 elastic constants in VASP, 6 runs (98 to 102 atoms): 2,142 to 3,179 s each on 16 vCPUs (AMD EPYC).", "HSE06 levels in VASP, 4 runs (98 to 102 atoms): 279 to 417 s each on 16 vCPUs (AMD EPYC, Intel Xeon).", "r²SCAN optical spectrum in VASP, 4 runs (98 to 102 atoms): 1,220 to 2,625 s each on 16 vCPUs (AMD EPYC, Intel Xeon)."]}